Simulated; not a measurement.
{"formula": "Y4MgAgAl2", "space_group": "R-3m", "property": "electric field gradients and quadrupole couplings", "method": {"name": "r²SCAN", "program": "dft", "known_error": "In our tests on 74 crystals, 83 quadrupole couplings of various elements lay typically 10% from the measured ones, and within 25% four times in five, though small ones can be far off."}, "notes": ["The gradients are for atoms at rest. Vzz is the tensor's principal value of largest size. A coupling is the size of eQVzz/h, for the isotope's tabulated quadrupole moment Q (Stone, IAEA, INDC(NDS)-0833, 2021). A site's number counts its element's sites in the structure's order."], "caution": "Some of these results are doubtful; see the notes after them.", "values": {"sites": {"Y1": {"Vzz_1e21_V_per_m2": 1.11, "asymmetry": 0.0}, "Y2": {"Vzz_1e21_V_per_m2": -1.85, "asymmetry": 0.0}, "Mg": {"Vzz_1e21_V_per_m2": -0.31, "asymmetry": 0.0, "isotope": "25Mg", "quadrupole_coupling_size_MHz": 1.49, "highest_NQR_line_MHz": 0.447}, "Ag": {"Vzz_1e21_V_per_m2": 1.83, "asymmetry": 0.0}, "Al": {"Vzz_1e21_V_per_m2": -0.04, "asymmetry": 0.0, "Vzz_axis": "along c (towards a neighbouring Y)", "isotope": "27Al", "quadrupole_coupling_size_MHz": 0.144, "highest_NQR_line_MHz": 0.043}}}, "structure": {"cell": {"a": 5.174, "c": 25.41}, "sites": [["Y", "6c", 0, 0, 0.1287], ["Y", "6c", 0, 0, 0.3791], ["Mg", "3a", 0, 0, 0], ["Ag", "3b", 0, 0, 0.5], ["Al", "6c", 0, 0, 0.2544]], "relaxed_in": "r²SCAN", "starting_structure": "a calculated one from the Alexandria database"}, "ground_state": {"method": "r²SCAN", "program": "dft", "energy_above_hull_meV_per_atom": 3, "magnetic_order": "none"}, "notes_on_the_results": {"notes": ["By Löwdin's projections, Al's p orbital along the axis of Vzz holds 0.95 electrons, and the two across it 0.94 each on average. These counts move charge from anions to cations, so they compare only between sites with like neighbours, and to about 0.03 electron. In our tests an imbalance of under 0.2 electron followed the gradient poorly.", "At Y1, Y2, Mg and Ag, a coarser mesh of k-points may change the gradient by up to a quarter, or by 0.04 × 10²¹ V/m² where it is small."]}, "run_times": {"this_property": ["r²SCAN single point with electric field gradients (8 atoms, 2,048 k-points): 11 s on 16 vCPUs (AMD EPYC).", "r²SCAN single point with electric field gradients (8 atoms, 864 k-points): 20 s on 4 vCPUs (AMD EPYC).", "r²SCAN single point (8 atoms, 500 k-points): 16 s on 4 vCPUs (AMD EPYC).", "Together these used 5.3 vCPU-minutes."]}}